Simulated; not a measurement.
{"material": "ErZn₁₂ on CdTe(110)", "family": "metallic compounds on III–V and II–VI semiconductors", "design": {"semiconductor": "CdTe", "face": "(110)", "contact": "ErZn12"}, "name": "ErZn₁₂ on CdTe(110)", "semiconductor": "CdTe", "semiconductor_face": "(110)", "contact": "ErZn12", "contact_structure": "relaxed from COD 1524775", "contact_space_group": "I4/mmm", "spin": "none, so any magnetic order is left out", "terminating_element": null, "segregated_element": null, "method": "Periodic cells of alternating semiconductor and contact, each with two interfaces and its own orientation of the contact, which takes the strain. The learned potential PET-MAD chose each cell's endings and arrangement. Our DFT code then relaxed all but the semiconductor's middle in r²SCAN (PAW, 480 eV). A barrier joins r²SCAN's Fermi level to the bulk's HSE06 band edges through the electrostatic potential in that middle, with spin–orbit coupling in the valence edge. It and the interface energy are means of the cell's two interfaces. The interface energy is against the bulk semiconductor and the strained contact, whose strain energy is the learned potential's, at the chemical potentials given, which are in the middle of any range that is left free, and against the pure element for any added atoms. That with no reservoir has each cell at the potentials that favour it least, of those that the two crystals allow. A relaxation has settled once its forces are under 0.12 eV/Å and the next step promises under 0.03 eV, or once they are under 0.35 eV/Å and two steps have gained under 0.03 eV.", "check_against_measurements": {"summary": "This method failed its comparison with measurements on such contacts. Against 47 published barriers of cleanly laid contacts on III–V crystals, nearly all pure metals and two on an antimony-covered face, it was 0.30 eV off (root mean square), and 0.19 eV too low on average. The difference between two contacts on one crystal was 0.22 eV off, which is worse than the 0.17 eV of predicting none, though the difference between two semiconductors under one metal did beat that. These compounds, the ordered alloys and interface energies are unchecked. So these values are this method's, and aren't known to be a real contact's.", "properties": {}}, "known_limit": "Where our DFT code holds a lanthanide's 4f shell in the core, it uses pslibrary's PAW files with an added f projector. That projector was set by agreement with VASP, so a repeat in VASP isn't wholly independent.", "notes": ["with one cell, the barrier is that of the arrangement found, and another search could give a different one", "the 4f electrons of Er are held in the core, as for a trivalent atom", "every interface is clean and at 0 K; the search lets the outer 3 to 4 Å of each crystal mix, which for a reactive metal can take up most or all of the contact, as that may be only 11 Å thick", "the search is short and can miss the lowest arrangement, and the barriers have no image lowering or band bending", "the k-mesh is shifted to leave out the zone's centre, so states at a band's very edge aren't sampled; a negative barrier means that the Fermi level lies in the band, and its size is rough", "VASP supplied the band edges' small steps from the k-mesh to the true extrema, and the spin–orbit shift", "the learned potential was given Y in place of Er", "the comparison with measurements above has no II–VI crystal; in a separate one, electron barriers on ZnS, ZnTe and CdTe were nearly 0.4 eV too low"], "caution": "Some of these results are doubtful; see the notes after them.", "electron_barrier_eV": 0.42, "hole_barrier_eV": 0.83, "hse06_band_gap_eV": 1.24, "interface_energy_J_per_m2": 0.59, "interface_energy_with_no_reservoir_J_per_m2": 1.19, "values_are": "means over the cells", "cells_without_a_result": 0, "barrier_standard_error_eV": 0.14, "barrier_standard_error_is": "from the 0.14 eV by which such a contact's cells usually scatter", "chemical_potentials_against_the_elements_eV": {"Cd": -0.57, "Te": -0.57, "Er": -1.35, "Zn": -0.11}, "cells": [{"contact_face": "(110)", "contact_strains_percent": [0.9, -4.5], "area_angstrom2": 91.3, "formula": "Cd30Er9Te36Zn78", "electron_barrier_eV": 0.42, "hole_barrier_eV": 0.83, "interface_energy_J_per_m2": 0.59, "k_mesh": [4, 2, 1], "largest_force_eV_per_angstrom": 0.084, "relaxation_settled": true, "thickest_mixed_layer_angstrom": 0.5, "contact_atoms": 87, "contact_atoms_over_3.6_angstrom_from_the_semiconductors": 64, "structure_from_the_learned_potential": {"lattice_angstrom": [[0.0, 6.561, 0.0], [-13.917, 0.0, 0.0], [-3.107, -2.97, 40.659]], "species": ["Zn", "Zn", "Zn", "Zn", "Zn", "Zn", "Zn", "Zn", "Zn", "Zn", "Zn", "Zn", "Zn", "Zn", "Zn", "Zn", "Zn", "Zn", "Zn", "Zn", "Zn", "Er", "Er", "Er", "Zn", "Zn", "Zn", "Te", "Te", "Cd", "Te", "Te", "Te", "Cd", "Te", "Te", "Te", "Cd", "Cd", "Cd", "Te", "Te", "Te", "Cd", "Cd", "Cd", "Te", "Te", "Te", "Cd", "Cd", "Cd", "Te", "Te", "Te", "Cd", "Cd", "Cd", "Te", "Te", "Te", "Cd", "Cd", "Cd", "Te", "Te", "Te", "Cd", "Cd", "Cd", "Te", "Te", "Te", "Cd", "Cd", "Cd", "Te", "Te", "Te", "Cd", "Cd", "Cd", "Cd", "Te", "Cd", "Cd", "Te", "Te", "Te", "Te", "Cd", "Te", "Er", "Te", "Zn", "Zn", "Zn", "Zn", "Er", "Zn", "Er", "Zn", "Zn", "Zn", "Zn", "Zn", "Zn", "Zn", "Zn", "Zn", "Zn", "Zn", "Zn", "Zn", "Zn", "Zn", "Zn", "Zn", "Zn", "Zn", "Zn", "Zn", "Zn", "Zn", "Zn", "Zn", "Zn", "Zn", "Zn", "Zn", "Zn", "Zn", "Er", "Er", "Er", "Zn", "Zn", "Zn", "Zn", "Zn", "Zn", "Zn", "Zn", "Zn", "Zn", "Zn", "Zn", "Zn", "Zn", "Zn", "Zn", "Zn", "Zn"], "cartesian_positions_angstrom": [[-8.281, 4.15, -17.519], [-1.357, 0.784, -17.527], [-12.921, 1.874, -17.463], [-6.015, 5.235, -17.459], [-3.685, 6.224, -17.474], [-10.585, 3.014, -17.427], [-8.473, 1.69, -16.569], [-13.264, 5.985, -16.515], [-1.033, 3.183, -16.497], [-4.114, 3.744, -16.528], [-5.695, 1.134, -16.498], [-10.192, 5.488, -16.492], [-3.054, 1.456, -15.827], [-11.125, 1.184, -15.798], [-1.977, 5.617, -15.754], [-12.294, 3.57, -15.678], [-6.691, 3.563, -15.641], [-7.714, 5.904, -15.608], [-2.572, 3.627, -14.446], [-11.671, 5.608, -14.418], [-0.189, 4.568, -14.354], [-4.802, 5.834, -14.309], [-9.442, 3.446, -14.29], [-0.237, 1.202, -14.259], [-4.936, 2.564, -14.264], [-7.151, 1.447, -14.259], [-8.994, -0.002, -13.524], [-11.358, 1.403, -13.004], [-2.946, 1.386, -12.875], [-6.998, 2.806, -11.897], [-0.107, 5.265, -11.797], [-9.226, 4.758, -11.609], [-4.932, 4.862, -11.434], [-2.361, 3.807, -11.024], [-11.526, 1.813, -9.463], [-7.051, 1.606, -9.313], [-2.301, 1.689, -9.14], [-4.695, 0.1, -9.174], [-9.418, 0.0, -9.184], [-13.75, 0.182, -9.227], [0.047, 4.955, -7.012], [-9.3, 4.88, -6.939], [-4.65, 4.916, -6.944], [-11.603, 3.188, -7.014], [-6.972, 3.266, -6.983], [-2.282, 3.366, -6.855], [-11.598, 1.64, -4.639], [-6.959, 1.64, -4.639], [-2.32, 1.64, -4.639], [-9.278, 0.0, -4.639], [-4.639, 0.0, -4.639], [0.0, 0.0, -4.639], [-9.278, 4.92, -2.32], [-4.639, 4.92, -2.32], [0.0, 4.92, -2.32], [-6.959, 3.28, -2.32], [-2.32, 3.28, -2.32], [-11.598, 3.28, -2.32], [-6.959, 1.64, 0.0], [-2.32, 1.64, 0.0], [-11.598, 1.64, 0.0], [-4.639, 0.0, 0.0], [0.0, 0.0, 0.0], [-9.278, 0.0, 0.0], [-4.639, 4.92, 2.32], [0.0, 4.92, 2.32], [-9.278, 4.92, 2.32], [-2.32, 3.28, 2.32], [-11.598, 3.28, 2.32], [-6.959, 3.28, 2.32], [-2.32, 1.64, 4.639], [-11.598, 1.64, 4.639], [-6.959, 1.64, 4.639], [0.0, 0.0, 4.639], [-9.278, 0.0, 4.639], [-4.639, 0.0, 4.639], [0.057, 4.87, 6.914], [-9.287, 4.913, 6.965], [-4.69, 4.88, 6.896], [-11.569, 3.168, 7.032], [-6.997, 3.221, 7.038], [-2.317, 3.358, 6.893], [-9.345, 0.204, 9.11], [-2.273, 1.482, 9.031], [-13.701, 0.031, 9.118], [-4.732, 0.054, 9.114], [-11.602, 1.812, 9.496], [-6.958, 1.729, 9.512], [-4.675, 4.671, 11.22], [-8.961, 4.88, 11.341], [-2.354, 2.793, 11.43], [-0.333, 5.286, 11.675], [-6.929, 2.971, 12.433], [-9.863, 1.572, 12.857], [-7.801, 6.218, 13.396], [-12.714, 3.864, 13.561], [-5.459, 0.503, 13.523], [-10.327, 4.863, 13.608], [-12.722, 0.518, 13.646], [-3.28, 1.674, 13.69], [-3.057, 5.001, 13.715], [-1.002, 2.66, 13.802], [-6.142, 5.052, 14.966], [-5.106, 2.729, 15.0], [-10.818, 2.826, 15.086], [-1.537, 0.642, 15.224], [-9.654, 0.272, 15.22], [-0.458, 4.789, 15.276], [-8.748, 4.557, 15.739], [-11.771, 5.183, 15.795], [-6.999, 0.907, 15.818], [-4.218, 0.29, 15.883], [-13.423, 2.454, 15.921], [-2.508, 3.001, 15.972], [-11.409, 1.071, 16.821], [-6.778, 3.322, 16.818], [-4.493, 4.417, 16.873], [-9.093, 2.176, 16.876], [-13.753, 0.014, 16.954], [-2.169, 5.482, 16.958], [-9.348, 6.272, 17.773], [-4.768, 1.926, 17.778], [-0.116, 4.063, 17.825], [-6.517, 5.772, 17.753], [-1.891, 1.395, 17.838], [-11.116, 3.61, 17.736], [-7.4, 1.604, 18.65], [-2.82, 3.745, 18.676], [-12.036, 5.958, 18.667], [-8.462, 3.928, 18.606], [-3.844, 6.113, 18.682], [-13.039, 1.746, 18.659], [-5.622, 3.841, 20.054], [-0.971, 6.026, 20.051], [-10.24, 1.682, 20.013], [-5.624, 0.58, 20.048], [-0.973, 2.733, 20.01], [-10.242, 4.942, 20.028], [-3.304, 1.652, 20.062], [-12.566, 3.855, 20.019], [-7.939, 6.036, 19.995], [-2.76, 3.752, 21.412], [-12.042, 5.956, 21.417], [-7.451, 1.576, 21.395], [-3.802, 6.116, 21.42], [-13.088, 1.731, 21.385], [-8.443, 3.948, 21.409], [-6.521, 5.77, 22.22], [-1.822, 1.405, 22.295], [-11.14, 3.601, 22.254], [-4.724, 1.877, 22.311], [-0.106, 4.08, 22.253], [-9.364, 6.332, 22.268]]}, "structure_relaxed_in_r2scan": {"lattice_angstrom": [[0.0, 6.561, 0.0], [-13.917, 0.0, 0.0], [-3.125, -2.987, 40.673]], "species": ["Zn", "Zn", "Zn", "Zn", "Zn", "Zn", "Zn", "Zn", "Zn", "Zn", "Zn", "Zn", "Zn", "Zn", "Zn", "Zn", "Zn", "Zn", "Zn", "Zn", "Zn", "Er", "Er", "Er", "Zn", "Zn", "Zn", "Te", "Te", "Cd", "Te", "Te", "Te", "Cd", "Te", "Te", "Te", "Cd", "Cd", "Cd", "Te", "Te", "Te", "Cd", "Cd", "Cd", "Te", "Te", "Te", "Cd", "Cd", "Cd", "Te", "Te", "Te", "Cd", "Cd", "Cd", "Te", "Te", "Te", "Cd", "Cd", "Cd", "Te", "Te", "Te", "Cd", "Cd", "Cd", "Te", "Te", "Te", "Cd", "Cd", "Cd", "Te", "Te", "Te", "Cd", "Cd", "Cd", "Cd", "Te", "Cd", "Cd", "Te", "Te", "Te", "Te", "Cd", "Te", "Er", "Te", "Zn", "Zn", "Zn", "Zn", "Er", "Zn", "Er", "Zn", "Zn", "Zn", "Zn", "Zn", "Zn", "Zn", "Zn", "Zn", "Zn", "Zn", "Zn", "Zn", "Zn", "Zn", "Zn", "Zn", "Zn", "Zn", "Zn", "Zn", "Zn", "Zn", "Zn", "Zn", "Zn", "Zn", "Zn", "Zn", "Zn", "Zn", "Er", "Er", "Er", "Zn", "Zn", "Zn", "Zn", "Zn", "Zn", "Zn", "Zn", "Zn", "Zn", "Zn", "Zn", "Zn", "Zn", "Zn", "Zn", "Zn", "Zn"], "cartesian_positions_angstrom": [[-8.294, 4.171, -17.523], [-1.346, 0.788, -17.527], [-12.91, 1.876, -17.468], [-6.013, 5.224, -17.457], [-3.686, 6.219, -17.46], [-10.575, 3.016, -17.435], [-8.464, 1.697, -16.544], [-13.225, 5.974, -16.528], [-1.048, 3.21, -16.516], [-4.092, 3.758, -16.523], [-5.717, 1.143, -16.497], [-10.204, 5.493, -16.491], [-3.048, 1.472, -15.824], [-11.128, 1.18, -15.787], [-1.953, 5.613, -15.756], [-12.296, 3.585, -15.686], [-6.708, 3.561, -15.63], [-7.717, 5.903, -15.597], [-2.557, 3.636, -14.43], [-11.645, 5.596, -14.394], [-0.162, 4.587, -14.323], [-4.795, 5.833, -14.343], [-9.456, 3.442, -14.316], [-0.217, 1.217, -14.345], [-4.925, 2.533, -14.273], [-7.146, 1.438, -14.258], [-8.957, -0.002, -13.454], [-11.36, 1.38, -13.025], [-2.882, 1.362, -12.902], [-7.011, 2.794, -11.927], [-0.087, 5.22, -11.752], [-9.284, 4.701, -11.617], [-4.931, 4.862, -11.485], [-2.362, 3.792, -11.021], [-11.538, 1.813, -9.448], [-7.052, 1.611, -9.32], [-2.318, 1.674, -9.128], [-4.707, 0.084, -9.208], [-9.417, 0.005, -9.203], [-13.764, 0.188, -9.204], [0.044, 4.949, -6.997], [-9.3, 4.886, -6.944], [-4.658, 4.922, -6.952], [-11.601, 3.187, -7.013], [-6.976, 3.266, -6.991], [-2.293, 3.366, -6.863], [-11.598, 1.64, -4.639], [-6.959, 1.64, -4.639], [-2.32, 1.64, -4.639], [-9.278, 0.0, -4.639], [-4.639, 0.0, -4.639], [0.0, 0.0, -4.639], [-9.278, 4.92, -2.32], [-4.639, 4.92, -2.32], [0.0, 4.92, -2.32], [-6.959, 3.28, -2.32], [-2.32, 3.28, -2.32], [-11.598, 3.28, -2.32], [-6.959, 1.64, 0.0], [-2.32, 1.64, 0.0], [-11.598, 1.64, 0.0], [-4.639, 0.0, 0.0], [0.0, 0.0, 0.0], [-9.278, 0.0, 0.0], [-4.639, 4.92, 2.32], [0.0, 4.92, 2.32], [-9.278, 4.92, 2.32], [-2.32, 3.28, 2.32], [-11.598, 3.28, 2.32], [-6.959, 3.28, 2.32], [-2.32, 1.64, 4.639], [-11.598, 1.64, 4.639], [-6.959, 1.64, 4.639], [0.0, 0.0, 4.639], [-9.278, 0.0, 4.639], [-4.639, 0.0, 4.639], [0.062, 4.876, 6.916], [-9.271, 4.918, 6.958], [-4.674, 4.884, 6.898], [-11.558, 3.187, 7.009], [-6.982, 3.23, 7.037], [-2.308, 3.344, 6.918], [-9.323, 0.197, 9.11], [-2.242, 1.482, 9.056], [-13.663, 0.035, 9.133], [-4.706, 0.055, 9.129], [-11.562, 1.829, 9.445], [-6.941, 1.728, 9.501], [-4.642, 4.652, 11.208], [-8.883, 4.877, 11.354], [-2.328, 2.844, 11.438], [-0.236, 5.294, 11.686], [-6.84, 2.965, 12.387], [-9.986, 1.569, 12.839], [-7.783, 6.286, 13.386], [-12.706, 3.833, 13.545], [-5.453, 0.511, 13.53], [-10.331, 4.93, 13.581], [-12.784, 0.513, 13.713], [-3.276, 1.647, 13.682], [-3.122, 4.993, 13.764], [-1.01, 2.674, 13.797], [-6.133, 5.065, 14.994], [-5.122, 2.739, 14.987], [-10.795, 2.843, 15.083], [-1.551, 0.632, 15.212], [-9.62, 0.308, 15.206], [-0.481, 4.768, 15.249], [-8.73, 4.571, 15.728], [-11.772, 5.156, 15.779], [-6.986, 0.922, 15.799], [-4.223, 0.295, 15.893], [-13.448, 2.447, 15.93], [-2.518, 2.986, 15.965], [-11.42, 1.048, 16.809], [-6.782, 3.339, 16.836], [-4.502, 4.406, 16.907], [-9.099, 2.173, 16.883], [-13.785, -0.008, 16.952], [-2.186, 5.471, 16.956], [-9.385, 6.247, 17.811], [-4.767, 1.934, 17.838], [-0.12, 4.068, 17.836], [-6.525, 5.794, 17.765], [-1.906, 1.382, 17.867], [-11.088, 3.622, 17.775], [-7.408, 1.591, 18.653], [-2.835, 3.742, 18.71], [-12.061, 5.981, 18.701], [-8.458, 3.912, 18.64], [-3.852, 6.099, 18.714], [-13.067, 1.747, 18.661], [-5.646, 3.838, 20.083], [-0.979, 6.015, 20.062], [-10.253, 1.678, 20.006], [-5.636, 0.581, 20.061], [-0.983, 2.729, 20.01], [-10.254, 4.938, 20.033], [-3.305, 1.642, 20.087], [-12.561, 3.85, 20.007], [-7.944, 6.024, 20.002], [-2.763, 3.756, 21.404], [-12.042, 5.967, 21.408], [-7.472, 1.568, 21.394], [-3.822, 6.099, 21.418], [-13.095, 1.724, 21.368], [-8.467, 3.932, 21.414], [-6.544, 5.756, 22.222], [-1.8, 1.394, 22.287], [-11.126, 3.606, 22.237], [-4.736, 1.887, 22.304], [-0.075, 4.088, 22.232], [-9.418, 6.322, 22.248]]}}], "notes_on_the_results": {"notes": ["in cell 1 the two interfaces together are rich in the semiconductor's anions, as the search could choose among a face's endings and add atoms; a real contact with fewer to draw on could have another barrier", "the search could add or remove atoms at the chemical potentials given, as if from a reservoir, and the interface energy includes what that gained; had the two crystals been their only source, with pure elements left over, the same cells would give 1.19 J/m², or less if those elements reacted in turn", "the calculated gap is 0.2 to 0.4 eV narrower than the measured one"]}, "run_times": ["structure search with the learned potential PET-MAD (153 atoms): 949 s on 16 vCPUs (AMD EPYC).", "r²SCAN relaxation in our DFT code (153 atoms): 713 s on 16 vCPUs (Intel Xeon).", "r²SCAN single point in our DFT code (153 atoms): 437 s on 60 vCPUs (Intel Xeon)."]}